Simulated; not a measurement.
{"formula": "Hf6WBi2", "space_group": "P-62m", "property": "relaxed structure and formation energy", "method": {"name": "r²SCAN", "program": "dft", "known_error": "On compounds other than oxides and halides in our tests, it missed measured formation enthalpies by 0.06 eV per atom and volumes by 1.6% on average. Its competing phases and elements may have used any of our builds. Put on one zero, their energies agreed within 0.13 meV per atom in nine of ten, but about one magnetic run in fifty ended in another state."}, "notes": ["A learned potential took the relaxation's first steps, and DFT finished it. No distortion of lower symmetry was looked for, except any that an order of spins or orbitals brings, so the crystal may be unstable against one.", "The hull is built from a list of measured and predicted phases of these elements, in the same method. Most of those were relaxed by a learned potential and then loosely by DFT, which in a few left the potential's cell as it was.", "In our tests the cohesive energies of 22 transition metals missed by 0.4 eV per atom on average, and a compound carries its elements' errors in proportion.", "Without spin–orbit coupling, which lowers free atoms of Tl, Pb, Bi and Po, the cohesive energy is too high.", "The states at the Fermi level are averaged over about 0.1 eV.", "A label such as Hf1 counts that element's sites, in the structure's order.", "The formation energy is relative to hcp Hf, bcc W and rhombohedral Bi.", "Our list of phases has no other structure of this formula, so none was compared."], "values": {"formation_energy_eV_per_atom": -0.105, "energy_above_hull_meV_per_atom": 64, "cohesive_energy_eV_per_atom": 5.74, "band_gap_eV": 0.0, "states_at_fermi_level_per_eV_per_atom": 0.57, "unenhanced_sommerfeld_coefficient_mJ_per_K2_per_mol_of_atoms": 1.35, "density_g_per_cm3": 13.8, "volume_Å3_per_atom": 22.37, "magnetic_order": "none", "formation_energy_with_spin_orbit_eV_per_atom": -0.082, "band_gap_with_spin_orbit_eV": 0.0, "states_at_fermi_level_with_spin_orbit_per_eV_per_atom": 0.6, "dimensions_of_bonding": 3, "is_polar": false, "nearest_neighbours_Å": {"Hf–W": 2.7, "Hf–Bi": 3.03}, "neighbours": {"Hf1": "1 W at 3.01 Å, 4 Bi at 3.09 Å and 8 Hf (4 at 3.23, 2 at 3.48 and 2 at 3.70 Å)", "Hf2": "2 W at 2.70 Å (87° apart), 2 Bi at 3.03 Å and 10 Hf at 3.23 to 3.70 Å", "W": "9 Hf (6 at 2.70 and 3 at 3.01 Å) [tricapped trigonal prism]", "Bi": "9 Hf (3 at 3.03 and 6 at 3.09 Å)"}, "shortest_distances_of_other_pairs_Å": {"W–W": 3.7, "Bi–Bi": 3.7}, "lowest_mixture_of_other_formulas": [{"formula": "Hf2Bi", "space_group": "C2/m", "share_of_atoms": 0.667, "formation_energy_eV_per_atom": -0.212, "structure_is_from": "the Materials Project"}, {"formula": "HfW2", "space_group": "Fd-3m", "share_of_atoms": 0.167, "formation_energy_eV_per_atom": -0.166, "structure_is_from": "the Materials Project"}, {"formula": "Hf", "share_of_atoms": 0.167}], "energy_above_that_mixture_meV_per_atom": 64}, "structure": {"cell": {"a": 7.923, "c": 3.703}, "sites": [["Hf", "3f", 0.3804, 0, 0], ["Hf", "3g", 0.7517, 0, 0.5], ["W", "1a", 0, 0, 0], ["Bi", "2d", "1/3", "2/3", 0.5]], "relaxed_in": "r²SCAN", "before_relaxation": {"source": "a calculated one from the Open Quantum Materials Database", "space_group": "P-62m", "cell": {"a": 7.962, "c": 3.69}, "sites": [["Hf", "3f", 0.3797, 0, 0], ["Hf", "3g", 0.7506, 0, 0.5], ["W", "1a", 0, 0, 0], ["Bi", "2d", "1/3", "2/3", 0.5]]}}, "notes_on_the_results": {"notes": ["The values with spin–orbit coupling rest on a further run, with no atom moved. All the others leave it out. In our tests on four compounds of Pb, formation energies lay 0.12 eV per atom below measured enthalpies on average without the coupling, and 0.03 below with it. The coupling's change in the states at the Fermi level is only rough, above all near a band's edge, since its tetrahedra aren't corrected for the bands' curvature.", "No lower state came from starting with parallel spins."]}, "run_times": {"relaxation_and_ground_state": ["The learned potential PET-MAD, first guess at the structure, which DFT may not use (9 atoms): 16 s on 4 vCPUs (AMD EPYC).", "r²SCAN single point, 5 runs (9 atoms): from 29 s (250 k-points, light settings) to 64 s (637 k-points) on 4 vCPUs (Intel Xeon), summing to 3.8 min.", "r²SCAN relaxation (9 atoms, 250 k-points, 5 steps): 63 s on 4 vCPUs (Intel Xeon).", "r²SCAN single point with band energies (9 atoms, 275 k-points, bands at 132 k-points): 16 s on 16 vCPUs (AMD EPYC).", "r²SCAN single point with density of states (9 atoms, 128 k-points, 1,024-point k-mesh for the density of states): 44 s on 4 vCPUs (Intel Xeon).", "r²SCAN+SOC single point with density of states (9 atoms, 128 k-points, 1,024-point k-mesh for the density of states): 37 s on 16 vCPUs (AMD EPYC).", "Together these used 37 vCPU-minutes."]}}